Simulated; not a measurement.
{"material": "amorphous SiO₂/largely crystalline HfO₂ with an oxide layer of 75% Mo and 25% La", "family": "dipole layers between amorphous silica and largely crystalline hafnia", "design": {"dopant": "Mo", "codopant": "La", "share": 25}, "added_cations_1e14_per_cm2": {"La": 1.81, "Mo": 5.44}, "method": "Learned potentials made this structure. NEP89 quenched the two films, and PET-MAD relaxed them, and then, with every mass set to 25 u, melted the middle of the stack at 5000 K, held it at 3200 K for 4.5 ps, cooled it to 1400 K in 9 ps and then to 100 K, and relaxed it. r²SCAN at 500 eV (PAW, Γ point, dipole correction) then relaxed it for up to 12 steps, towards 0.12 eV/Å. Atoms tagged 0 stayed where the potentials put them, and those tagged 2 moved as one body. The undoped stacks' and crystalline oxides' values were calculated beforehand in the DFT code, with the same PAW files. A threshold shift is the vacuum step of a blank, which is the same stack with a layer of HfO₂, less this stack's.", "check_against_measurements": "This method missed its check: for six elements, differences between mean shifts were 0.32 V off, where 0.25 was allowed and predicting no change gives 0.44. That supports a large change's direction, and not its size. The other quantities are unchecked. No measured shift was compared for Mo.", "limits": "There is no silicon channel, gate metal or fixed charge, and the layer was put at the interface by hand. The potentials have no explicit long-range electrostatics. PET-MAD's energies favour large dipoles more than r²SCAN's do, so it probably exaggerates differences between layers. The slab's free faces can set its gap. The melt's height is fixed by an assumed volume for each oxide, which the added thickness mostly repeats.", "note": "This is one small glass. Its step scatters from glass to glass by 0.6 to 1.2 V, depending on the layer, so only the mean of many is a prediction. A state's shares are as the DFT code divides it among the atoms, and another division would give other shares.", "zero_of_the_shifts": "The blank only adds HfO₂ to HfO₂, which should shift nothing, yet its vacuum step lies 0.26 ± 0.05 V from that of the stack with no layer, for an unknown cause. So the zero of these shifts is unsure by about that much, and those from the blank were mostly more negative than the measured ones.", "threshold_shift_of_all_cells_V": {"mean": -0.326, "standard_error": 0.084, "cells": 125, "mean_from_the_stack_with_no_layer": -0.053}, "r2SCAN": {"vacuum_step_hafnia_less_silica_eV": -0.694, "slab_gap_eV": 2.106, "highest_filled_state_shares": {"O": 0.94, "Si": 0.0, "Hf": 0.05, "La": 0.0, "Mo": 0.01}, "lowest_empty_state_shares": {"O": 0.42, "Si": 0.01, "Hf": 0.01, "La": 0.01, "Mo": 0.55}, "threshold_shift_V": -1.147, "largest_force_left_eV_per_angstrom": 0.082, "dopants": {"La": {"effective_coordination_number": 6.56, "oxygen_bond_angstrom": 2.509, "share_of_its_oxygens_on_Si": 0.33, "share_of_its_oxygens_on_Hf": 0.42}, "Mo": {"effective_coordination_number": 3.99, "oxygen_bond_angstrom": 1.784, "share_of_its_oxygens_on_Si": 0.16, "share_of_its_oxygens_on_Hf": 0.48}}, "Si_O_Si_bridges": 44, "oxygens_on_one_Si": 8, "O_O_bonds": 0}, "structure_from_the_learned_potentials": {"cell_angstrom": [10.5, 10.5, 31.0], "elements": "O Si O Si O O Si Si O Si O Si O O O O Si O O O O Si Si O O O Si O O O O O Si O O O O Si O O O O Si O O Si Si Si O O O Si O O Si O O O O O O Si Si O O O O O Si Si Si Si O Hf O O Hf O O O Hf Hf O O O Hf O Hf O Hf O O Hf O O O O Hf O O O O O Hf Hf O O Hf Hf O O Hf Hf O Hf O O Hf O O O O O O O O Hf O Hf O Hf O O O O O O Hf O O O Hf Hf Hf La O Mo O O O O Mo O O Mo O O O O O O O La Mo O Mo O O O O O Mo O", "tags": "00111000011111000101011110011001010101110110101111110011011000000000001111222222211212111121222212111111212122222222212111122221112212121111211111111111111111111111111111111", "positions_angstrom": [[10.264, 2.8, 5.695], [2.263, 7.018, 7.239], [1.884, 5.464, 10.822], [7.316, 0.553, 12.493], [3.728, 7.139, 11.362], [3.798, 2.827, 8.484], [10.419, 5.594, 7.734], [8.931, 3.667, 6.203], [3.517, 6.931, 6.236], [2.951, 5.143, 14.289], [4.778, 1.448, 10.377], [3.814, 2.69, 10.08], [8.712, 4.36, 11.53], [4.423, 9.446, 10.814], [2.628, 7.058, 8.819], [5.298, 7.05, 8.06], [6.586, 6.3, 8.652], [8.821, 10.427, 12.649], [7.691, 7.498, 8.717], [8.92, 6.817, 10.905], [1.378, 5.684, 7.056], [10.284, 0.619, 12.54], [4.331, 8.469, 12.134], [9.019, 2.29, 10.029], [0.67, 0.035, 11.346], [4.754, 1.205, 6.543], [3.985, 2.627, 6.88], [6.744, 10.409, 11.117], [3.156, 8.974, 13.203], [5.816, 10.239, 8.513], [1.142, 0.468, 6.325], [4.587, 5.226, 13.848], [9.658, 3.0, 8.765], [5.646, 8.278, 13.032], [2.437, 2.69, 6.331], [4.063, 7.969, 15.565], [10.167, 6.987, 8.511], [7.858, 5.678, 11.238], [2.411, 4.171, 13.097], [6.592, 0.466, 13.957], [7.506, 3.908, 5.417], [1.318, 8.114, 10.731], [5.454, 10.49, 10.137], [3.308, 9.922, 7.635], [10.095, 2.224, 12.356], [5.055, 7.336, 6.473], [0.564, 9.437, 10.174], [9.071, 7.628, 9.512], [6.67, 5.63, 10.142], [7.466, 2.144, 12.147], [9.488, 9.109, 9.926], [2.628, 4.185, 11.483], [1.452, 8.335, 6.731], [1.031, 9.946, 8.731], [2.416, 6.957, 10.422], [2.281, 2.737, 10.745], [5.306, 8.948, 6.249], [4.211, 4.052, 10.947], [7.159, 5.942, 12.685], [5.923, 6.235, 5.607], [10.247, 4.506, 8.917], [1.723, 9.815, 7.31], [6.281, 4.722, 6.178], [6.855, 5.044, 7.668], [4.933, 3.802, 6.25], [8.547, 2.899, 7.586], [9.44, 5.187, 6.513], [0.447, 2.175, 8.18], [0.943, 2.064, 6.61], [4.836, 10.209, 7.207], [2.815, 8.118, 14.541], [8.814, 2.776, 11.549], [9.135, 8.457, 15.535], [8.385, 1.042, 18.086], [0.54, 6.378, 25.519], [0.535, 8.819, 25.581], [9.289, 2.431, 25.158], [2.286, 6.427, 23.561], [4.035, 6.376, 25.518], [2.287, 1.179, 23.577], [2.286, 7.673, 25.15], [7.762, 3.668, 20.161], [0.506, 10.44, 21.86], [9.286, 9.152, 23.768], [7.395, 5.175, 21.745], [5.789, 2.431, 25.158], [5.207, 6.109, 19.655], [6.05, 1.286, 21.393], [2.223, 5.538, 19.752], [4.152, 4.41, 20.185], [5.783, 6.431, 23.56], [5.627, 3.212, 20.682], [0.539, 5.014, 24.043], [2.287, 3.897, 23.761], [7.538, 8.819, 25.583], [0.537, 3.576, 25.577], [3.377, 1.483, 18.029], [9.286, 7.675, 25.151], [7.846, 2.575, 21.832], [8.787, 6.835, 17.481], [9.508, 10.413, 19.628], [5.039, 8.539, 20.984], [5.112, 0.393, 19.699], [9.074, 6.533, 21.478], [4.037, 10.266, 24.059], [0.162, 7.643, 20.974], [9.29, 6.427, 23.564], [0.618, 3.886, 20.033], [7.538, 10.267, 24.061], [5.788, 3.902, 23.764], [7.538, 1.134, 25.536], [2.287, 2.429, 25.159], [0.537, 10.266, 24.06], [9.291, 3.897, 23.759], [7.54, 5.013, 24.04], [0.54, 1.132, 25.535], [4.035, 8.818, 25.579], [9.218, 1.161, 21.315], [4.038, 1.132, 25.534], [7.64, 7.749, 22.155], [3.971, 5.584, 21.895], [0.556, 6.342, 16.263], [4.031, 0.411, 21.909], [5.788, 9.156, 23.771], [7.54, 3.576, 25.574], [5.788, 1.183, 23.577], [5.786, 7.674, 25.15], [4.134, 4.202, 18.129], [0.659, 9.315, 20.002], [9.385, 5.028, 20.032], [4.037, 5.013, 24.042], [2.286, 9.152, 23.768], [7.54, 0.036, 21.93], [9.288, 1.178, 23.578], [2.675, 3.073, 20.658], [7.535, 6.379, 25.514], [0.499, 0.443, 13.993], [2.157, 1.359, 21.524], [0.572, 5.231, 21.902], [7.118, 4.696, 18.398], [4.036, 3.574, 25.575], [6.482, 1.772, 15.708], [2.066, 6.582, 21.451], [6.04, 6.847, 21.487], [3.705, 6.542, 17.567], [2.498, 8.413, 20.79], [0.102, 7.972, 16.386], [2.043, 2.157, 15.7], [9.472, 2.596, 19.463], [2.247, 0.163, 19.875], [7.019, 0.078, 16.763], [0.389, 1.574, 15.459], [3.822, 8.781, 18.435], [6.028, 7.374, 17.368], [6.352, 5.106, 14.069], [1.511, 8.716, 15.369], [0.399, 2.462, 21.488], [4.729, 2.45, 16.078], [0.532, 8.548, 18.078], [2.983, 4.758, 15.83], [10.172, 0.767, 16.876], [7.633, 7.158, 19.882], [6.452, 8.694, 15.216], [3.977, 9.574, 19.974], [6.843, 3.472, 14.358], [3.104, 2.922, 17.226], [7.797, 2.516, 16.926], [2.359, 6.622, 14.043], [7.291, 1.531, 19.654], [6.84, 6.061, 15.391], [1.56, 3.426, 18.118], [7.303, 6.46, 18.26], [9.908, 2.878, 15.072]]}, "structure_after_r2SCAN": {"cell_angstrom": [10.5, 10.5, 31.0], "elements": "O Si O Si O O Si Si O Si O Si O O O O Si O O O O Si Si O O O Si O O O O O Si O O O O Si O O O O Si O O Si Si Si O O O Si O O Si O O O O O O Si Si O O O O O Si Si Si Si O Hf O O Hf O O O Hf Hf O O O Hf O Hf O Hf O O Hf O O O O Hf O O O O O Hf Hf O O Hf Hf O O Hf Hf O Hf O O Hf O O O O O O O O Hf O Hf O Hf O O O O O O Hf O O O Hf Hf Hf La O Mo O O O O Mo O O Mo O O O O O O O La Mo O Mo O O O O O Mo O", "tags": "00111000011111000101011110011001010101110110101111110011011000000000001111222222211212111121222212111111212122222222212111122221112212121111211111111111111111111111111111111", "positions_angstrom": [[10.264, 2.8, 5.695], [2.263, 7.018, 7.239], [1.832, 5.453, 10.779], [7.253, 0.56, 12.447], [3.68, 7.135, 11.34], [3.798, 2.827, 8.484], [10.419, 5.594, 7.734], [8.931, 3.667, 6.203], [3.517, 6.931, 6.236], [2.808, 5.182, 14.203], [4.749, 1.446, 10.38], [3.786, 2.683, 10.076], [8.647, 4.378, 11.564], [4.343, 9.455, 10.761], [2.628, 7.058, 8.819], [5.298, 7.05, 8.06], [6.586, 6.3, 8.652], [8.758, 10.444, 12.597], [7.691, 7.498, 8.717], [8.905, 6.819, 10.906], [1.378, 5.684, 7.056], [10.223, 0.627, 12.507], [4.227, 8.494, 12.092], [8.988, 2.318, 10.019], [0.639, 0.04, 11.335], [4.754, 1.205, 6.543], [3.985, 2.627, 6.88], [6.694, 10.374, 11.091], [3.02, 9.001, 13.112], [5.816, 10.239, 8.513], [1.142, 0.468, 6.325], [4.45, 5.27, 13.803], [9.658, 3.0, 8.765], [5.534, 8.319, 12.991], [2.437, 2.69, 6.331], [3.869, 7.969, 15.453], [10.167, 6.987, 8.511], [7.817, 5.708, 11.262], [2.306, 4.148, 13.046], [6.495, 0.502, 13.885], [7.506, 3.908, 5.417], [1.271, 8.102, 10.716], [5.409, 10.485, 10.121], [3.308, 9.922, 7.635], [10.047, 2.234, 12.322], [5.055, 7.336, 6.473], [0.539, 9.44, 10.167], [9.068, 7.627, 9.513], [6.649, 5.639, 10.142], [7.404, 2.142, 12.082], [9.468, 9.117, 9.906], [2.563, 4.17, 11.444], [1.452, 8.335, 6.731], [1.031, 9.946, 8.731], [2.369, 6.948, 10.411], [2.238, 2.726, 10.695], [5.306, 8.948, 6.249], [4.159, 4.047, 10.944], [7.082, 6.024, 12.678], [5.923, 6.235, 5.607], [10.247, 4.506, 8.917], [1.723, 9.815, 7.31], [6.281, 4.722, 6.178], [6.855, 5.044, 7.668], [4.933, 3.802, 6.25], [8.547, 2.899, 7.586], [9.44, 5.187, 6.513], [0.447, 2.175, 8.18], [0.943, 2.064, 6.61], [4.836, 10.209, 7.207], [2.629, 8.125, 14.43], [8.759, 2.796, 11.537], [8.915, 8.608, 15.369], [8.199, 1.089, 17.953], [0.318, 6.447, 25.351], [0.312, 8.889, 25.413], [9.067, 2.501, 24.99], [2.063, 6.496, 23.393], [3.813, 6.446, 25.35], [2.064, 1.249, 23.409], [2.063, 7.742, 24.982], [7.557, 3.742, 19.998], [0.294, 10.499, 21.685], [9.064, 9.221, 23.6], [7.188, 5.251, 21.571], [5.566, 2.501, 24.99], [5.025, 6.167, 19.499], [5.837, 1.358, 21.226], [2.032, 5.616, 19.595], [3.942, 4.469, 20.061], [5.561, 6.5, 23.392], [5.421, 3.275, 20.526], [0.317, 5.084, 23.875], [2.064, 3.967, 23.593], [7.315, 8.889, 25.415], [0.315, 3.646, 25.409], [3.225, 1.546, 17.871], [9.064, 7.745, 24.983], [7.646, 2.652, 21.668], [8.56, 7.02, 17.327], [9.31, 10.463, 19.458], [4.831, 8.612, 20.806], [4.918, 0.47, 19.529], [8.87, 6.597, 21.321], [3.814, 10.336, 23.891], [-0.048, 7.717, 20.811], [9.067, 6.497, 23.396], [0.409, 3.944, 19.873], [7.316, 10.337, 23.893], [5.566, 3.972, 23.596], [7.316, 1.204, 25.368], [2.065, 2.499, 24.991], [0.314, 10.336, 23.892], [9.068, 3.967, 23.591], [7.318, 5.083, 23.872], [0.318, 1.202, 25.367], [3.813, 8.887, 25.411], [9.005, 1.222, 21.152], [3.816, 1.201, 25.366], [7.43, 7.815, 22.008], [3.753, 5.662, 21.735], [0.154, 6.354, 15.927], [3.805, 0.466, 21.734], [5.566, 9.225, 23.603], [7.318, 3.646, 25.406], [5.565, 1.253, 23.409], [5.564, 7.743, 24.982], [3.946, 4.274, 18.019], [0.46, 9.362, 19.809], [9.182, 5.092, 19.864], [3.814, 5.083, 23.874], [2.064, 9.222, 23.6], [7.322, 0.11, 21.756], [9.066, 1.248, 23.41], [2.472, 3.135, 20.521], [7.313, 6.449, 25.346], [0.402, 0.445, 13.969], [1.933, 1.412, 21.358], [0.357, 5.304, 21.735], [6.933, 4.784, 18.224], [3.814, 3.644, 25.407], [6.317, 1.849, 15.592], [1.844, 6.658, 21.291], [5.834, 6.933, 21.337], [3.51, 6.624, 17.487], [2.287, 8.483, 20.625], [-0.16, 7.988, 16.211], [1.918, 2.223, 15.56], [9.267, 2.662, 19.296], [2.027, 0.235, 19.692], [6.814, 0.152, 16.664], [0.261, 1.617, 15.395], [3.583, 8.891, 18.274], [5.813, 7.494, 17.279], [6.218, 5.155, 14.02], [1.315, 8.692, 15.248], [0.188, 2.525, 21.319], [4.586, 2.595, 15.96], [0.369, 8.49, 17.913], [2.766, 4.833, 15.748], [10.032, 0.818, 16.806], [7.443, 7.24, 19.735], [6.304, 8.743, 15.173], [3.769, 9.667, 19.818], [6.721, 3.516, 14.233], [2.938, 2.998, 17.103], [7.657, 2.573, 16.773], [2.199, 6.638, 13.882], [7.099, 1.605, 19.504], [6.666, 6.054, 15.396], [1.371, 3.473, 17.979], [7.1, 6.549, 18.123], [9.762, 2.894, 14.968]]}, "run_times": ["melt and quench of 2 cells with the learned potential PET-MAD, 64 runs (173 atoms): 2,351 to 5,609 s each on 4 vCPUs (AMD EPYC, Intel Xeon).", "r²SCAN relaxation, 127 runs (173 atoms): 161 to 933 s each on 16 vCPUs (AMD EPYC, Intel Xeon).", "HSE06 single point, 4 runs (173 atoms): 524 to 1,061 s each on 16 vCPUs (AMD EPYC, Intel Xeon)."]}